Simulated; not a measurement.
{"material": "amorphous Zr₅₈Si₂₃Ti₁₉ oxide", "nominal_atomic_percent": {"O": 66.67, "Si": 7.67, "Ti": 6.33, "Zr": 19.33}, "how_its_cells_were_made": "The learned potential PET-MAD-S 1.6 cooled 6 melts of about 100 atoms (starting temperature 3500 to 4400 K) at 77 to 97 K/ps, with its pressure corrected to DFT's, to 45% of their starting temperature, and then to 300 K in a few ps. VASP, in r²SCAN+rVV10 without spin, then relaxed each glass's atoms and volume at 0 K. Springs kept the hot anions from pairing. So fast a quench leaves more disorder than a real glass has, and the composition may really crystallise or unmix.", "cell": "Number 5 of 6. One cell's values scatter about the glass's.", "atoms_in_the_cell": {"O": 66, "Si": 7, "Ti": 7, "Zr": 19}, "structure": {"method": "A learned potential's quench, last relaxed in r²SCAN+rVV10 by our DFT code.", "cubic_cell_side_angstrom": 10.72, "positions_angstrom": {"O": [[2.13, 3.54, 3.68], [2.97, 10.67, 0.85], [8.16, 1.92, 9.21], [1.43, 9.92, 6.65], [9.69, 4.06, 8.13], [10.27, 0.26, 4.57], [2.74, 7.92, 0.51], [1.51, 5.48, 5.47], [0.33, 4.65, 0.53], [9.05, 9.7, 9.58], [0.05, 2.19, 9.6], [9.85, 2.72, 3.87], [3.34, 5.24, 0.24], [4.05, 2.49, 7.4], [7.13, 0.45, 0.57], [6.05, 9.07, 9.5], [4.56, 10.42, 7.68], [1.4, 6.86, 9.1], [5.31, 3.69, 9.66], [4.72, 1.11, 5.43], [6.78, 4.9, 2.88], [7.21, 3.28, 7.1], [7.38, 10.37, 4.82], [2.9, 2.56, 10.54], [4.24, 5.04, 2.66], [7.04, 0.66, 7.33], [9.35, 1.8, 6.7], [0.42, 7.96, 4.72], [5.63, 8.42, 4.44], [6.18, 7.67, 1.74], [8.5, 6.98, 8.36], [2.01, 5.85, 2.52], [8.92, 2.58, 1.01], [3.4, 8.4, 2.79], [5.11, 1.02, 9.89], [3.47, 8.4, 8.83], [5.75, 6.25, 10.51], [8.38, 8.89, 1.32], [0.23, 10.67, 1.08], [0.33, 6.89, 6.95], [1.0, 9.28, 9.72], [6.13, 5.53, 7.96], [4.08, 2.56, 2.25], [5.43, 10.42, 2.59], [1.66, 4.09, 7.96], [3.6, 5.98, 7.35], [9.55, 9.19, 6.89], [6.71, 2.63, 4.42], [8.16, 7.82, 3.88], [0.5, 8.34, 1.84], [8.25, 0.65, 2.73], [3.65, 9.6, 5.3], [1.51, 1.9, 5.84], [6.43, 2.45, 1.76], [3.68, 6.89, 4.83], [7.75, 4.89, 9.87], [8.73, 6.01, 1.71], [4.54, 4.36, 5.04], [10.38, 5.89, 3.63], [1.24, 2.21, 1.66], [6.96, 5.67, 5.6], [9.41, 5.67, 5.7], [1.86, 10.65, 3.37], [2.08, 1.19, 8.45], [9.85, 7.38, 10.58], [5.55, 8.24, 7.09]], "Si": [[4.87, 8.99, 8.39], [0.14, 6.42, 5.25], [6.14, 5.03, 9.51], [8.02, 1.98, 7.62], [3.99, 8.4, 4.28], [7.8, 1.6, 1.52], [2.18, 8.13, 9.75]], "Ti": [[2.01, 9.53, 2.04], [10.01, 9.21, 0.55], [1.86, 5.8, 7.53], [2.83, 5.14, 4.1], [0.04, 9.51, 5.61], [4.14, 2.37, 9.21], [5.65, 3.62, 3.07]], "Zr": [[2.89, 0.55, 6.6], [4.19, 6.64, 1.29], [1.43, 1.04, 10.56], [7.31, 10.67, 9.41], [7.1, 9.28, 2.94], [9.55, 3.7, 10.24], [4.82, 0.96, 1.28], [2.56, 3.85, 1.48], [0.9, 1.81, 3.67], [0.11, 6.31, 1.68], [8.27, 5.93, 3.88], [8.23, 5.31, 7.35], [5.21, 6.4, 6.21], [8.58, 1.41, 4.62], [10.16, 8.06, 8.44], [5.45, 2.91, 6.03], [7.66, 7.07, 0.45], [0.54, 2.54, 7.6], [5.72, 10.1, 5.83]]}}, "density": {"method": "The volume that VASP's r²SCAN+rVV10 gave after the learned potential's quench.", "known_error": "It was 4% from the measured density (root mean square) in 45 oxide glasses and dense films.", "g_per_cm3": 4.48}, "thermal_conductivity": {"method": "Calculated by the harmonic theory of Allen and Feldman, in r²SCAN+rVV10 without spin, by our plane-wave PAW DFT code. That relaxed the cell's atoms again at its volume, to 0.003 eV/Å, and found its force constants by perturbation theory, at 500 eV and Γ. They were interpolated to 4×4×4 wavevectors, with the long-ranged forces of the Born charges. A mode's diffusivity sums its couplings to the others by the heat flux, and we gave that sum's delta function a Gaussian's standard deviation of 1.2 meV, which is four spacings of the lower half of the modes. The modes have Bose–Einstein statistics, and the structure is frozen at every temperature. Anharmonicity, the long free paths of sound waves, any electrons' heat and a film's interfaces are left out.", "known_error": "It usually reads low, and it failed its check on films. For about 55 bulk oxide glasses at room temperature, it gave a median 0.8 of the measured value, and 0.65 to 1.1 for eight in ten. About a quarter of those were measured as diffusivities, which we multiplied by our own heat capacities. For 19 oxide and nitride films the median was 0.8 too, but that range was 0.5 to 1.6, and it predicted the changes between one laboratory's films no better than assuming none. In–Zn and In–Ga–Zn oxides read 0.45 to 0.75, and no oxide of Hf or Zr could be checked. Other temperatures are nearly unchecked, and the cold values can be much lower still, as Si₃N₄'s was at 100 K.", "at_300_k_w_per_m_k": 0.926, "along_x_y_and_z_at_300_k_w_per_m_k": [0.984, 0.884, 0.911], "by_temperature_w_per_m_k": {"100 K": 0.454, "150 K": 0.635, "200 K": 0.765, "250 K": 0.858, "300 K": 0.926, "400 K": 1.01, "500 K": 1.06, "600 K": 1.09}}, "dielectric_response": {"method": "Perturbation theory in r²SCAN+rVV10 by our DFT code, on a shifted 2×2×2 mesh, with the ions' part from the harmonic modes at Γ. One soft mode can dominate that part in a cell.", "known_error": "These weren't themselves checked against measurements. In 356 oxide cells both constants were a median 2% above those of a method in VASP, whose static constant erred by about 25% against measured oxides. That one was 1.6 to 1.8 times too high for five of nine films with much La or Zr, and only 0.4 to 0.6 of the four highest measured constants, those of Nb₂O₅, SrTa₂O₆, LaLuO₃ and a bismuth borate.", "electronic_dielectric_constant": 4.22, "static_dielectric_constant": 17.8, "mean_born_charges_e": {"O": -2.36, "Si": 3.63, "Ti": 4.65, "Zr": 5.15}}, "run_times": ["r²SCAN+rVV10 relaxation, perturbation theory with a field and Allen–Feldman sums in our DFT code (99 atoms): 499 s on 16 vCPUs (AMD EPYC)."]}